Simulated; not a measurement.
{"formula": "PdAu3Al", "space_group": "C2/m", "property": "orbital make-up of the electronic states", "method": {"name": "r²SCAN, with Löwdin's projections of the states", "program": "our DFT code", "known_error": "In our tests on 61 crystals, our DFT code and VASP agreed within 0.05 eV on a centre and 1 point on a share nine times in ten, but another choice of orbitals often changes a share by 10 to 60% of itself, and typically moves a centre by 0.1 eV, or by 0.3 for an early metal's d and 0.7 for a metal's p."}, "notes": ["Our DFT code projects the states on free atoms' orbitals, made orthogonal by Löwdin's method, and our own script averages over energy, so counts and shares are approximate.", "A shell's centre is the mean energy of the middle 80% of its filled states, over all its element's atoms, and its marks are the means around their 10% and 90% points. Its count includes its share of the bonds, so a formally empty shell has one too.", "Energies are from the Fermi level, and states are counted down to −12 eV, or −17 for Al 3p. A shell may have gaps between its marks, so its centre is a mean and needn't be a level. Weight in a distant band can pull a mark far out, and the centre too.", "Densities of states are of both spins, and are converged to about 5%, except beside narrow peaks and in dips. Those at the Fermi level are averaged over about 0.1 eV, so beside a steep edge they take in its tail.", "These states are calculated without spin–orbit coupling, which would split Au 5d."], "caution": "Some of these results are doubtful; see the notes after them.", "values": {"filled_shells": {"Pd 4d": {"electrons_per_atom": 9.4, "centre_eV": -2.94, "lower_mark_eV": -5.4, "upper_mark_eV": -1.4}, "Au 5d": {"electrons_per_atom": 9.7, "centre_eV": -4.76, "lower_mark_eV": -6.6, "upper_mark_eV": -2.6}, "Al 3p": {"electrons_per_atom": 2.4, "centre_eV": -4.72, "lower_mark_eV": -8.2, "upper_mark_eV": -0.8}}, "states_at_the_fermi_level_per_eV_per_atom": 0.28, "mean_states_per_eV_per_atom_in_ranges_from_the_fermi_level": {"−1.5 to 0 eV": 0.38, "−0.3 to 0 eV": 0.3, "0 to 0.3 eV": 0.27, "0 to 1.5 eV": 0.27}, "shares_at_the_fermi_level_percent": {"Al 3p": 22, "Pd 4d": 18, "Au 5d": 18, "the rest": 42}, "states_at_the_fermi_level_per_eV_per_atom_of_its_element": {"Pd 4d": 0.26, "Au 5d": 0.083, "Al 3p": 0.31}}, "structure": {"cell": {"a": 12.047, "b": 2.94, "c": 9.361, "beta": 98.55}, "sites": [["Pd", "4i", 0.041, 0, 0.162], ["Au", "4i", 0.1161, 0, 0.4601], ["Au", "4i", 0.2549, 0, 0.7317], ["Au", "4i", 0.3504, 0, 0.0401], ["Al", "4i", 0.4364, 0, 0.3185]], "relaxed_in": "r²SCAN", "starting_structure": "a calculated one from the Alexandria database"}, "ground_state": {"method": "r²SCAN", "program": "our DFT code", "energy_above_hull_meV_per_atom": 52, "magnetic_order": "none"}, "notes_on_the_results": {"notes": ["Within 1.5 eV of the Fermi level the density of states, per eV and atom and averaged over about 0.1 eV, is highest (0.67) at the lower end of that range. Within 1.5 eV of the Fermi level it is lowest (0.24) at +1.05 eV.", "The rest of the states lies in shells that aren't named, such as most elements' outer s, or in no orbital, as between the atoms. At the Fermi level it is so large that the named shells are a poor description. Most metals' empty p shells aren't projected on, so their neighbours' counts and shares take in part of that weight."]}, "run_times": {"this_property": ["Our DFT code, r²SCAN single point with density of states (10 atoms, 576 k-points, 3,703-point k-mesh for the density of states): 76 s on 16 vCPUs (AMD EPYC)."]}}